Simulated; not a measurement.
{"formula": "CaPtGe", "space_group": "Imm2", "property": "Bader charges", "method": {"name": "r²SCAN, with Bader's analysis of the density", "program": "our DFT code", "known_error": "In our tests on over 100 crystals, our DFT code's and VASP's mean charges of an element differed by 0.01 e in the median, and by about 0.3 e at most, in perchlorates, where our DFT code's match a calculation with all the electrons."}, "notes": ["A Bader charge is not an oxidation state: in a salt it's usually smaller, and in an alloy it also counts how the atoms share the space.", "Our own script averages the atoms' charges, and gives any maximum of the density on a bond between two like atoms of a non-metal or metalloid to those atoms.", "Electrons between the atoms, as in an electride, count as an atom's unless the density has a maximum there.", "The values leave out spin–orbit coupling."], "values": {"mean_charges_e": {"Ca": 1.41, "Pt": -1.24, "Ge": -0.16}, "mean_basin_volumes_Å3": {"Ca": 12.9, "Pt": 26.6, "Ge": 19.8}}, "structure": {"cell": {"a": 4.333, "b": 7.324, "c": 7.48}, "sites": [["Ca", "2a", 0, 0, 0], ["Ca", "2b", 0, 0.5, 0.0968], ["Pt", "4d", 0, 0.2084, 0.3866], ["Ge", "4d", 0, 0.312, 0.7137]], "relaxed_in": "r²SCAN", "starting_structure": "a calculated one from the Open Quantum Materials Database"}, "ground_state": {"method": "r²SCAN", "program": "our DFT code", "energy_above_hull_meV_per_atom": 0, "magnetic_order": "none"}, "run_times": {"this_property": ["Our DFT code, r²SCAN single point with Bader charges (6 atoms, 768 k-points): 31 s on 4 vCPUs (AMD EPYC)."]}}